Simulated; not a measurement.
{"formula": "CdSnSbP", "space_group": "Cc", "property": "second-order optical susceptibility", "method": {"name": "r²SCAN perturbation theory to third order, for the electrons at low frequency with the ions held, on the structure from r²SCAN+rVV10", "program": "The DFT code, with our own scripts for the figures over directions", "known_error": "The error of these figures isn't known, since our tests against measurement counted no such run."}, "notes": ["The response has local fields but no excitons, and keeps r²SCAN's own gap, which is about 0.3 eV on its k-mesh, though a mesh can miss the band edges.", "The values leave out spin–orbit coupling."], "caution": "The crystal's structure or ground state is in some doubt; see the notes after the results.", "structure": {"cell": {"a": 8.801, "b": 8.81, "c": 7.432, "beta": 125.24}, "sites": [["Cd", "4a", 0, 0.1485, 0], ["Sn", "4a", 0.0355, 0.3877, 0.5012], ["Sb", "4a", 0.1457, 0.121, 0.7504], ["P", "4a", 0.1446, 0.3806, 0.251]], "relaxed_in": "r²SCAN+rVV10", "starting_structure": "a calculated one from the Open Quantum Materials Database"}, "values": {"powder_d_pm_per_V": null, "largest_d_with_pump_and_harmonic_polarised_alike_pm_per_V": null}, "ground_state": {"method": "r²SCAN+rVV10", "program": "dft", "energy_above_hull_meV_per_atom": 20, "magnetic_order": "none"}, "notes_on_the_results": {"notes": ["This run failed a check, so its figures are only in these notes, as calculated, and aren't given as values. In r²SCAN+rVV10 the gap is only 0.30 eV, just under our limit of 0.3 eV, below which a response of third order may be far off. In r²SCAN+rVV10 the least direct gap is only 0.30 eV, under our limit of 0.7 eV, below which a response of third order depends strongly on the gap, and may not be converged.", "d = χ⁽²⁾/2 in pm/V, with x along a, y along b and z normal to both: d₃₂ = +429, d₃₁ = −406, d₁₁ = +201, d₁₃ = +105, d₃₃ = +19.4, d₁₂ = −15.7, and symmetry gives the rest.", "Kurtz and Perry's root mean square over orientations, as for a powder, is 372 pm/V. With the pump and its harmonic polarised alike, d reaches 661 pm/V, at θ = 56° from z and φ = 180° from x.", "The electrons' refractive index at low frequency is 3.651 for light polarised at θ = 60° from z and φ = 0° from x; 3.737 along b; 3.955 at θ = 30° from z and φ = 180° from x (x lies along a, and z is normal to a and b). Miller's ratio, the powder's d over the cube of the mean susceptibility of 13.3, is 0.158 pm/V. The run bounds its own numerical error at 1.22 pm/V in an entry of d.", "The remaining notes are on the crystal's structure and ground state.", "In r²SCAN+rVV10, a gap as narrow as this crystal's is often half the real one, or less."]}, "run_times": {"this_property": ["r²SCAN DFPT Raman tensors and χ⁽²⁾ with their ground state (8 atoms, 48 k-points, 392-point k-mesh for the density and further k-points of its own for the field's response): 85 min on 16 vCPUs (AMD EPYC)."]}}